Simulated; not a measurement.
{"formula": "Cs2PbV3F12", "space_group": "C2/m", "property": "effective masses", "method": {"name": "r²SCAN+U without spin–orbit coupling or phonons, as the bare bands' conductivity masses, averaged over each edge's carriers at 300 K", "program": "The DFT code and BoltzTraP2 26.3.1"}, "notes": ["A carrier's mass is the harmonic mean over directions.", "The distance to the next band is the least at one k-point, among the states within 0.1 eV of the edge.", "A density-of-states mass is that of one band with both spins which would hold as many carriers.", "The moments are held in their order, which a real crystal may have lost at 300 K. Another order, even of nearly the same energy, can halve or double a heavy mass.", "Values are capped at 50 mₑ. A heavier mass is only rough, and the interpolation's noise can make it far too light.", "These masses can depend strongly on the U, and with the same U two codes differed by a quarter in one of our tests. Real carriers in such a crystal may hop as small polarons, which are left out.", "Coordinates of k are in the reciprocal axes of the conventional cell.", "The remaining notes are on the crystal's structure and ground state.", "In our tests on five chlorides and bromides, the gap in r²SCAN with a U was up to 1.5 eV too narrow. We have tested no fluoride, whose gap may be several eV too narrow.", "r²SCAN+U can choose the wrong magnetic order, or give one to a crystal that really has none.", "With a U, an order of the d orbitals can distort a crystal far more than it really does."], "caution": "Some of these results are doubtful; see the notes after them.", "values": {"electron_mass_mₑ": 6.7, "electron_masses_by_direction_mₑ": {"at 17° from the normal to the ab plane": 3.0, "along b": 9.7, "at 17° from a": "over 50"}, "electron_density_of_states_mass_mₑ": 6.2, "effective_density_of_conduction_states_at_300_K_per_cm3": 3.8e+20, "conduction_bottom_at": "zone-boundary point k = (1, 0, 0)", "distance_to_the_next_conduction_band_of_its_spin_eV": 0.0, "distance_to_the_conduction_bottom_of_the_other_spin_eV": 1.79, "hole_mass_mₑ": 7.4, "hole_masses_by_direction_mₑ": {"at 15° from the normal to the ab plane": 3.4, "along b": 9.9, "at 15° from a": "over 50"}, "hole_density_of_states_mass_mₑ": 5.1, "effective_density_of_valence_states_at_300_K_per_cm3": 2.9e+20, "valence_top_at": "zone-boundary point k = (1, 0, 0)", "distance_to_the_next_valence_band_of_its_spin_eV": 0.1, "distance_to_the_valence_top_of_the_other_spin_eV": "over 3"}, "structure": {"cell": {"a": 12.892, "b": 7.53, "c": 7.747, "beta": 126.3}, "sites": [["Cs", "4i", 0.3963, 0, 0.6374], ["Pb", "2a", 0, 0, 0], ["V", "2c", 0, 0, 0.5], ["V", "4e", 0.25, 0.25, 0], ["F", "4i", 0.1037, 0, 0.3799], ["F", "4i", 0.2498, 0, 0.0884], ["F", "8j", 0.1143, 0.2004, 0.7024], ["F", "8j", 0.1207, 0.2883, 0.0454]], "relaxed_in": "r²SCAN+U (U = 1 eV on V)", "starting_structure": "a calculated one from the Alexandria database"}, "ground_state": {"method": "r²SCAN+U", "program": "dft", "energy_above_hull_meV_per_atom": 5, "magnetic_order": "ferromagnetic", "kind_of_order_is_decided_in_this_method": false}, "notes_on_the_results": {"notes": ["Electrons, whose edge lies at the zone-boundary point k = (1, 0, 0): 3.02 mₑ at 17° from the normal to the ab plane, 9.73 along b and 89 at 17° from a, with a harmonic mean of 6.74. Their density-of-states mass, that of one band with both spins which would hold as many carriers as all their valleys do, is 6.17 mₑ. At the edge's own wavevector, the next band of its spin lies 0.05 eV higher. Among the states within 0.1 eV of the edge, that vertical distance falls to zero. The other spin's edge lies about 1.79 eV higher.", "Holes, whose edge lies at the zone-boundary point k = (1, 0, 0): 3.37 mₑ at 15° from the normal to the ab plane, 9.94 along b and 99 at 15° from a, with a harmonic mean of 7.36. Their density-of-states mass, that of one band with both spins which would hold as many carriers as all their valleys do, is 5.07 mₑ. At the edge's own wavevector, the next band of its spin lies 0.13 eV lower. Among the states within 0.1 eV of the edge, that vertical distance falls to about 0.10 eV. The other spin's edge lies about 3.52 eV lower.", "The gap of these bands, 0.29 eV, is well under HSE06's, 1.01, but HSE06 can overstate the gaps of such compounds, so either may be the nearer.", "The real crystal may be a metal, without these band edges.", "The remaining notes are on the crystal's structure and ground state.", "The crystal's relaxation moved far from the starting structure.", "The crystal's relaxation began in space group R-3m with 18 atoms in the primitive cell, and didn't keep that symmetry.", "The magnetic order is undecided, since the lowest states are too close to rank with confidence."], "on_the_method": {"known_error": "We have no test on magnets or on bands as narrow as its electrons' and holes', whose masses depend strongly on the functional and the U, and whose real carriers often hop as small polarons."}}, "run_times": {"this_property": ["r²SCAN+U single point with band energies, 5 runs (18 atoms, 128 k-points, spin-polarised): from 28 s (bands at 57 k-points) to 1.7 min (bands at 287 k-points) on 16 vCPUs (Intel Xeon), summing to 6.0 min.", "BoltzTraP2, band interpolation and Boltzmann transport (18 atoms, 5 bands, 513 irreducible k-points): 7 s on 4 vCPUs (Intel Xeon).", "Together these used 96 vCPU-minutes."]}}